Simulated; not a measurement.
{"formula": "YVO4", "space_group": "I4_1/amd", "property": "relaxed structure and ground state", "method": {"name": "r²SCAN", "program": "ABINIT 10.8.3", "in_general": "The crystal is relaxed with density functional theory in ABINIT, a plane-wave PAW code, using r²SCAN, a meta-GGA functional, with spin. DFT starts from a learned potential's guess (PET-MAD or PET-OMat) where that lies near the starting structure, and from the starting structure too where the guess goes far. A few collinear magnetic orders are tried wherever a moment survives, and the relaxation keeps the starting symmetry unless such an order lowers it. All this is at 0 K, for perfectly ordered crystals, without zero-point energy, spin–orbit coupling, a Hubbard U or long-range dispersion forces. ABINIT's PAW files are the JTH set, which was made with PBE.", "caveats": ["With this program's PAW files, the formation energies of some oxides, nitrides and fluorides lay 0.04 to 0.07 eV per atom from another program's in tests."]}, "values": {"volume_Å3_per_atom": 13.34, "density_g_per_cm3": 4.23, "formation_energy_eV_per_atom": -3.268, "band_gap_eV": 3.3, "least_direct_gap_eV": 3.3, "magnetic_order": "none"}, "structure": {"origin_choice": 2, "cell": {"a": 7.132, "c": 6.293}, "sites": [["Y", "4a", 0, 0.75, 0.125], ["V", "4b", 0, 0.25, 0.375], ["O", "16h", 0, 0.0656, 0.2009]], "relaxed_in": "r²SCAN", "starting_structure": "a measured one from the Crystallography Open Database", "before_relaxation": {"space_group": "I4_1/amd", "origin_choice": 2, "cell": {"a": 7.118, "c": 6.289}, "sites": [["Y", "4a", 0, 0.75, 0.125], ["V", "4b", 0, 0.25, 0.375], ["O", "16h", 0, 0.0658, 0.2008]]}}, "measured": ["Measured at an unlisted temperature: a = 7.118 Å and c = 6.289 Å (Chakoumakos et al., Journal of Solid State Chemistry, 1994; COD 9009764). The relaxed volume is 0.5% larger. In the measured cell, the relaxed fractional coordinates put every atom within 0.01 Å of its measured place."], "notes_on_the_results": {"notes": ["Relaxed YVO₄: space group I4_1/amd, 12 atoms in the primitive cell, 13.34 Å³ per atom, 4.23 g/cm³", "Neighbours: Y has 8 O (4 at 2.30 and 4 at 2.44 Å) [distorted YO₈ triangular dodecahedron]. V has 4 O at 1.71 Å [VO₄ tetrahedron, angles 100 to 114°]. O has 1 V at 1.71 Å and 2 Y at 2.30 and 2.44 Å. The shortest Y–V distance is 3.15 Å, Y–Y 3.90 Å and V–V 3.90 Å.", "Formation energy: −3.268 eV per atom, from hcp Y (space group P6_3/mmc, ferromagnetic in r²SCAN, unlike the real metal; the moments lower it by about 40 meV per atom), bcc V (space group Im-3m) and O₂ molecules.", "Magnetism: no moments survive from a start with parallel spins.", "Band gap (r²SCAN): 3.30 eV, direct, at Γ."]}, "run_times": {"this_calculation": ["ABINIT, r²SCAN single point, 2 runs (12 atoms): 2.1 min (3×3×3 k-mesh, spin-polarised, light settings) and 2.7 min (5×5×5 k-mesh) on 16 vCPUs (AMD EPYC).", "The learned potential PET-OMat, finite-difference Hessian to precondition DFT's relaxation (12 atoms): 10 s on 4 vCPUs (Intel Xeon).", "ABINIT, r²SCAN relaxation (12 atoms, 3×3×3 k-mesh, 2 steps): 2.5 min on 16 vCPUs (AMD EPYC).", "ABINIT, r²SCAN single point with band energies (12 atoms, 4×4×4 k-mesh, bands at 79 k-points): 4.0 min on 16 vCPUs (AMD EPYC).", "Together these used 3.1 vCPU-hours."]}}